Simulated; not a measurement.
{"material": "amorphous ZrO₂", "defect": "holes trapped by the film itself, singly and as a closed-shell pair", "method": "These results are calculated by density functional theory, in the hybrid HSE06 unless a key names another functional. The film is modelled by 6 periodic cells, with no surface, which were chosen from 12 for a low energy and a wide gap. First the learned potential PET-MAD-S 1.6 quenched them from the melt at about 70 K/ps, with springs to keep hot anions from pairing. r²SCAN then aged each by keeping whichever of over 100 local disturbances lowered it, and r²SCAN+rVV10 relaxed it to zero stress. Plain r²SCAN then relaxed its atoms once more. Each site is one cell, with the deepest trap that was found in it at each charge. A pair can lie elsewhere than a single carrier, or switch several bonds, so U needn't be one trap's. Our plane-wave PAW DFT code relaxed each charge at fixed volume and spin, first in r²SCAN (500 eV) from distorted starts and from the neighbouring charges' structures, and then in HSE06 (450 eV) from the best of those, at Γ. Spin–orbit coupling and zero-point motion are left out. Charged cells have Kumagai and Oba's correction, and vertical levels that of Gake et al., both in our own code, with the film's dielectric constants from perturbation theory in r²SCAN, at Γ in one to three of its cells.", "known_error": "In our tests, mostly on vacancies, H and main-group guests in oxides and nitrides, a site's thermodynamic level in HSE06 moved by 0.05 eV in VASP at the same structures (root mean square), by 0.2 in a cell four times as large, and by 0.2 with 60% more starts, which moved a mean of six sites by 0.1. Most hardly moved, and a few by 1 eV or more. Those starts moved HSE06's vertical levels by 0.4 eV, and formation energies in both HSE06 and r²SCAN by 0.2, apart from two sites in Si₃N₄. Where we compared them, HSE06's gaps of such cells lay from about 1.5 eV under measured ones (SiO₂ and AlN) to about 1 over (Nb₂O₅), so whether a level near an edge is in a real film's gap isn't settled.", "check_against_measurements": "In HSE06, eleven vertical levels in amorphous oxides were 0.9 eV from measured absorption, photoemission and detrapping energies (root mean square), which misses our bar of 0.6, though an absorption also has the attraction that these leave out. The error in a change was 1.2 eV, against 2.1 for predicting none. HSE06's thermodynamic levels in two silicate glasses failed against redox potentials in melts: under 80% of pairs were in order, and changes were worse than predicting none. A melt compensates each charge and these cells don't, and the errors follow the defect's charge, by about 1 eV for each unit.", "definitions": "A level is the Fermi level at which two relaxed charges are equal in energy, whatever barrier lies between them. A vertical level keeps the atoms of its first charge, and has no attraction between electron and hole. Each method's edges are its own highest filled and lowest empty levels of the same cell with nothing added. They can be tail states, and they and the film's own traps can lie on the miscoordinated atoms that a fast quench leaves. U is the level at which a charge gains an electron less that at which it loses one. A carrier counts as spread if under about half of it lies in a sphere of 15 atoms' volume. So small a cell can't hold a shallow, hydrogen-like state. A state with no unpaired electron is spin-restricted. Each method has its own state of each charge, which is the lowest that it found, except that one with a spread carrier has to be 0.7 eV lower to count. Charges that weren't tried can be lower, as the film itself can trap further carriers. A bond is any contact within 0.45 Å of the covalent radii's sum that no third atom bridges at over 80°.", "charges_tried": ["+2", "+1", "0"], "sites": 6, "levels": [{"charges": "+2/+1", "above_valence_edge_in_hse06_ev": {"mean": 1.75, "standard_deviation": 0.25, "sites": 6}, "below_conduction_edge_in_hse06_ev": {"mean": 3.45, "standard_deviation": 0.22, "sites": 6}, "above_valence_edge_by_site_in_hse06_ev": [2.22, 1.85, 1.74, 1.55, 1.57, 1.59], "above_valence_edge_in_r2scan_ev": {"mean": 0.71, "standard_deviation": 0.19, "sites": 6}}, {"charges": "+1/0", "above_valence_edge_in_hse06_ev": {"mean": 0.97, "standard_deviation": 0.06, "sites": 6}, "below_conduction_edge_in_hse06_ev": {"mean": 4.24, "standard_deviation": 0.13, "sites": 6}, "above_valence_edge_by_site_in_hse06_ev": [0.94, 1.04, 1.04, 0.92, 0.94, 0.9], "above_valence_edge_in_r2scan_ev": {"mean": 0.29, "standard_deviation": 0.05, "sites": 6}}, {"charges": "+2/0", "above_valence_edge_in_hse06_ev": {"mean": 1.36, "standard_deviation": 0.14, "sites": 6}, "below_conduction_edge_in_hse06_ev": {"mean": 3.85, "standard_deviation": 0.13, "sites": 6}, "above_valence_edge_by_site_in_hse06_ev": [1.58, 1.45, 1.39, 1.24, 1.26, 1.25], "above_valence_edge_in_r2scan_ev": {"mean": 0.5, "standard_deviation": 0.11, "sites": 6}}], "vertical_levels": [{"from_charge": "+1", "to_charge": "+2", "above_valence_edge_in_hse06_ev": {"mean": -0.57, "sites": 1}, "below_conduction_edge_in_hse06_ev": {"mean": 5.54, "sites": 1}, "above_valence_edge_by_site_in_hse06_ev": [null, null, null, -0.57, null, null], "notes_on_hse06": ["At 5 of the 6 sites there is no value, as a carrier lay away from the defect, the orbital nearest the gap wasn't the defect's, the changed state wasn't found on it, or a calculation failed. The mean leaves such sites out.", "At 1 of the 6 sites it lies within the valence band."]}, {"from_charge": "+1", "to_charge": "0", "above_valence_edge_in_hse06_ev": {"mean": 2.56, "standard_deviation": 0.18, "sites": 6}, "below_conduction_edge_in_hse06_ev": {"mean": 2.65, "standard_deviation": 0.19, "sites": 6}, "above_valence_edge_by_site_in_hse06_ev": [2.43, 2.86, 2.66, 2.5, 2.37, 2.54]}], "u_by_charge_in_hse06_ev": {"+1": {"mean": -0.79, "standard_deviation": 0.25, "sites": 6}}, "states_in_hse06": [{"charge": "+2", "sites_by_where_its_carriers_lie": {"bound": 6}, "sites_where_it_is_the_lowest_of_the_charges_tried_somewhere_in_the_gap": 6, "sites_by_unpaired_electrons": {"0": 6}, "sites_with_a_new_bond_between_anions": {"O–O": 6}}, {"charge": "+1", "sites_by_where_its_carriers_lie": {"bound": 6}, "sites_where_it_is_the_lowest_of_the_charges_tried_somewhere_in_the_gap": 0, "sites_by_unpaired_electrons": {"1": 6}, "sites_by_element_with_most_spin": {"O": 6}}, {"charge": "0", "sites_where_it_is_the_lowest_of_the_charges_tried_somewhere_in_the_gap": 6, "sites_by_unpaired_electrons": {"0": 6}}], "film": {"cells": 6, "atoms_in_a_cell": {"O": 72, "Zr": 36}, "atoms_of_all_its_cells_by_number_of_bonds_in_r2scan": {"O": {"2": 12, "3": 262, "4": 156, "5": 2}, "Zr": {"5": 6, "6": 79, "7": 109, "8": 21, "9": 1}}, "density_in_r2scan_rvv10_g_per_cm3": 5.51, "static_dielectric_constant_in_r2scan": 21.55, "electronic_dielectric_constant_in_r2scan": 4.72, "gap_in_hse06_ev": 5.21, "gap_in_r2scan_ev": 4.05}, "run_times": ["a batch of r²SCAN relaxations in our DFT code, 63 runs (108 atoms): 8 to 392 s each on 16 vCPUs (AMD EPYC, Intel Xeon).", "a batch of HSE06 relaxations in our DFT code, 36 runs (108 atoms): 42 to 2,283 s each on 16 vCPUs (AMD EPYC).", "a batch of HSE06 single points in our DFT code, 6 runs (108 atoms): 34 to 120 s each on 16 vCPUs (AMD EPYC)."]}